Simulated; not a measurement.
{"formula": "Cu2NiAsO6", "space_group": "C2/c", "property": "magnetic ground state among collinear orders", "method": {"name": "r²SCAN+U (U = 2.4 eV on Ni)", "program": "dft", "known_error": "On oxides and halides with a U in our tests, it told rightly whether a magnet has a net moment or is an antiferromagnet in 158 of 184, missed measured ordered moments by 0.3 μB on average, and gave an order to 10 of 11 that really have none. Its competing phases and elements may have used any of our builds. Put on one zero, their energies agreed within 0.13 meV per atom in nine of ten, but about one magnetic run in fifty ended in another state."}, "notes": ["The moments are spins alone, and a site's is that within a sphere whose radius is about 0.4 of its atom's shortest bond.", "A label such as O1 counts that element's sites, in the structure's order.", "r²SCAN binds monovalent Cu in oxides too weakly against divalent Cu and the metal, by about 0.1 eV for each Cu atom in our test against measurement. So it makes Cu₂O unstable against CuO and Cu, though the real one is stable."], "caution": "Some of these results are doubtful; see the notes after them.", "structure": {"cell": {"a": 9.62, "b": 8.372, "c": 4.962, "beta": 83.47}, "sites": [["Cu", "8f", 0.2279, 0.1342, 0.2379], ["Ni", "4e", 0, 0.4203, 0.25], ["As", "4e", 0, 0.7778, 0.25], ["O", "8f", 0.1124, 0.2686, 0.0333], ["O", "8f", 0.1052, 0.4097, 0.5857], ["O", "8f", 0.1208, 0.095, 0.5819]], "relaxed_in": "r²SCAN+U (U = 2.4 eV on Ni)", "starting_structure": "a calculated one from the Alexandria database"}, "values": {"magnetic_order": "antiferromagnetic", "kind_of_order_is_decided_in_this_method": true, "net_moment_μB_per_formula_unit": 0.0, "site_moments_μB": {"Cu": [0.61, -0.61], "Ni": [1.08, -1.08], "O1": [0.04, -0.04], "O2": [0.05, -0.05], "O3": [0.08, -0.08]}, "list_of_orders": [{"order": "the ground state's order (spins opposed in all of the Ni–Ni pairs at 2.82 Å, all of the Cu–Cu pairs at 3.06 Å and all of the Cu–Ni pairs at 3.88 Å)", "energy_meV_per_magnetic_atom": -49}, {"order": "spins opposed in all of the Ni–Ni pairs at 2.82 Å, half of the Cu–Cu pairs at 3.06 Å and all of the Cu–Ni pairs at 3.88 Å", "energy_meV_per_magnetic_atom": -48}, {"order": "spins opposed in half of the Ni–Ni pairs at 2.82 Å, all of the Cu–Cu pairs at 3.06 Å and all of the Cu–Ni pairs at 3.88 Å", "energy_meV_per_magnetic_atom": -46}, {"order": "Cu opposed to Ni (spins opposed in none of the Ni–Ni pairs at 2.82 Å, none of the Cu–Cu pairs at 3.06 Å and all of the Cu–Ni pairs at 3.88 Å)", "energy_meV_per_magnetic_atom": -39}, {"order": "parallel spins", "energy_meV_per_magnetic_atom": 0}]}, "ground_state": {"method": "r²SCAN+U", "program": "dft", "energy_above_hull_meV_per_atom": 109}, "notes_on_the_results": {"notes": ["By their coarse meshes of k-points, the list's energies can be several meV off.", "The crystal's relaxation moved far from the starting structure.", "Spins are opposed in all of the Ni–Ni pairs at 2.82 Å and in all of the Cu–Cu pairs at 3.05 Å. The spins form alternating (001) layers, 2.5 Å apart. The pairs that O bridges at over 140° are Cu–O–Ni at 3.88 Å (152°), all opposed.", "This is the lowest state found from 30 collinear starts. The list's distances and energies, per Cu or Ni atom, are from rougher runs with fewer k-points, on the structure relaxed from parallel spins. With the two compared states relaxed and with the full k-points, this state lies 53 meV per Cu or Ni atom below parallel spins. The list leaves out further states, from −45 up.", "The electrons with a U may settle in several states, and this is the lowest that a search found in this cell.", "The crystal has moments on Cu, which has no U, and in our tests on such compounds the gap in r²SCAN+U was typically a third of HSE06's."]}}